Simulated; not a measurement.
{"formula": "BaMnBr6", "space_group": "C2/c", "property": "effective masses", "method": {"name": "r²SCAN+U+rVV10 without spin–orbit coupling or phonons, as the bare bands' conductivity masses, averaged over each edge's carriers at 300 K", "program": "The DFT code and BoltzTraP2 26.3.1", "known_error": "We have no test on magnets, whose masses depend strongly on the functional and the U."}, "notes": ["A carrier's mass is the harmonic mean over directions.", "The distance to the next band is the least at one k-point, among the states within 0.1 eV of the edge.", "A density-of-states mass is that of one band with both spins which would hold as many carriers.", "The moments are held in their order, which a real crystal may have lost at 300 K. Another order, even of nearly the same energy, can halve or double a heavy mass.", "Values are capped at 50 mₑ. A heavier mass is only rough, and the interpolation's noise can make it far too light.", "These masses can depend strongly on the U, and with the same U two codes differed by a quarter in one of our tests. Real carriers in such a crystal may hop as small polarons, which are left out.", "Coordinates of k are in the reciprocal axes of the conventional cell.", "The remaining notes are on the crystal's structure and ground state.", "In our tests on five chlorides and bromides, the gap in r²SCAN with a U was up to 1.5 eV too narrow.", "r²SCAN+U+rVV10 can choose the wrong magnetic order, or give one to a crystal that really has none."], "caution": "Some of these results are doubtful; see the notes after them.", "values": {"electron_mass_mₑ": 1.6, "electron_masses_by_direction_mₑ": {"at 3° from c": 1.2, "along b": 1.4, "at 3° from the normal to the bc plane": 2.7}, "electron_density_of_states_mass_mₑ": 0.94, "effective_density_of_conduction_states_at_300_K_per_cm3": 2.3e+19, "conduction_bottom_at": "zone-boundary point k = (1, 0, 0)", "distance_to_the_next_conduction_band_of_its_spin_eV": 0.08, "distance_to_the_conduction_bottom_of_the_other_spin_eV": 2.46, "hole_mass_mₑ": 2.3, "hole_masses_by_direction_mₑ": {"along b": 1.4, "along a": 1.8, "normal to the ab plane": "over 50"}, "hole_density_of_states_mass_mₑ": 3.1, "effective_density_of_valence_states_at_300_K_per_cm3": 1.4e+20, "valence_top_at": "Γ", "distance_to_the_next_valence_band_of_its_spin_eV": 0.0, "distance_to_the_valence_top_of_the_other_spin_eV": 0.15}, "structure": {"cell": {"a": 9.97, "b": 9.1, "c": 10.874, "beta": 91.75}, "sites": [["Ba", "4e", 0, 0.5294, 0.25], ["Mn", "4c", 0.25, 0.25, 0], ["Br", "8f", 0.0163, 0.1885, 0.9397], ["Br", "8f", 0.1939, 0.4835, 0.5034], ["Br", "8f", 0.1967, 0.2238, 0.2214]], "relaxed_in": "r²SCAN+U+rVV10 (U = 1.7 eV on Mn)", "starting_structure": "a guess, made by putting other elements into another crystal's structure, and relaxing or resizing it with learned potentials"}, "ground_state": {"method": "r²SCAN+U+rVV10", "program": "dft", "energy_above_hull_meV_per_atom": 80, "magnetic_order": "ferromagnetic"}, "notes_on_the_results": {"notes": ["Holes, whose edge lies at Γ: 1.39 mₑ along b, 1.77 along a and 60 normal to the ab plane, with a harmonic mean of 2.31. Their density-of-states mass, that of one band with both spins which would hold as many carriers as all their valleys do, is 3.10 mₑ. At the edge's own wavevector, the next band of its spin lies 0.03 eV lower. Among the states within 0.1 eV of the edge, that vertical distance falls to zero. The other spin's edge lies about 0.15 eV lower.", "The gap of these bands, 0.34 eV, is well under HSE06's, 0.79, but HSE06 can overstate the gaps of such compounds, so either may be the nearer.", "The real crystal may be a metal, without these band edges."]}, "run_times": {"this_property": ["r²SCAN+U+rVV10 single point with band energies, 7 runs (16 atoms, 100 k-points, spin-polarised): from 27 s (bands at 1 k-point) to 90 s (bands at 320 k-points) on 16 vCPUs, summing to 6.5 min.", "BoltzTraP2, band interpolation and Boltzmann transport (16 atoms, 18 bands, 623 irreducible k-points): 25 s on 4 vCPUs (AMD EPYC).", "Together these used 1.8 vCPU-hours."]}}